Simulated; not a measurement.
{"formula": "SrCuBi2", "space_group": "P4/nmm", "property": "electric field gradients and quadrupole couplings", "method": {"name": "r²SCAN+rVV10", "program": "dft", "known_error": "In our tests on 74 crystals, 83 quadrupole couplings of various elements lay typically 10% from the measured ones, and within 25% four times in five, though small ones can be far off."}, "notes": ["The gradients are for atoms at rest. Vzz is the tensor's principal value of largest size. A coupling is the size of eQVzz/h, for the isotope's tabulated quadrupole moment Q (Stone, IAEA, INDC(NDS)-0833, 2021, and for Bi arXiv:2503.19488). A site's number counts its element's sites in the structure's order. The gradients are calculated with harder PAW data than usual, which can change the gradients at elements other than Bi by about a tenth.", "Spin–orbit coupling is left out, which can move the gradients at and beside Bi. In our tests it moved some heavy elements' by next to nothing, and Bi's in Bi₂Se₃ by over half."], "caution": "Some of these results are doubtful; see the notes after them.", "structure": {"origin_choice": 2, "cell": {"a": 4.583, "c": 10.512}, "sites": [["Sr", "2c", 0.25, 0.25, 0.2386], ["Cu", "2a", 0.75, 0.25, 0], ["Bi", "2b", 0.75, 0.25, 0.5], ["Bi", "2c", 0.25, 0.25, 0.8624]], "relaxed_in": "r²SCAN+rVV10", "starting_structure": "a calculated one from the Alexandria database"}, "values": {"sites": {"Sr": {"Vzz_1e21_V_per_m2": -0.22, "asymmetry": 0.0, "isotope": "87Sr", "quadrupole_coupling_size_MHz": 1.65, "highest_NQR_line_MHz": 0.275}, "Cu": {"Vzz_1e21_V_per_m2": null}, "Bi1": {"Vzz_1e21_V_per_m2": -86.3, "asymmetry": 0.0, "Vzz_axis": "along c", "isotope": "209Bi", "quadrupole_coupling_size_MHz": 881, "highest_NQR_line_MHz": 147}, "Bi2": {"Vzz_1e21_V_per_m2": 23.0, "asymmetry": 0.0, "Vzz_axis": "along c", "isotope": "209Bi", "quadrupole_coupling_size_MHz": 235, "highest_NQR_line_MHz": 39.1}}}, "ground_state": {"method": "r²SCAN+rVV10", "program": "dft", "energy_above_hull_meV_per_atom": 86, "magnetic_order": "none"}, "notes_on_the_results": {"notes": ["In 10²¹ V/m², Vzz comes out as −0.03 (asymmetry 0.00) at Cu. That isn't given as a value, since it changes much with the k-points.", "By Löwdin's projections, Bi1's p orbital along the axis of Vzz holds 1.38 electrons, and the two across it 0.97 each on average; Bi2's p orbital along the axis of Vzz holds 1.20 electrons, and the two across it 1.30 each on average. These counts move charge from anions to cations, so they compare only between sites with like neighbours, and to about 0.03 electron. In our tests such counts followed large changes of a gradient, but not always those of about 10%.", "At Sr, a coarser mesh of k-points may change the gradient by up to a quarter, or by 0.04 × 10²¹ V/m² where it is small."]}, "run_times": {"this_property": ["r²SCAN+rVV10 single point with electric field gradients, 2 runs (8 atoms, 800 eV cutoff): 29 s (800 k-points) and 41 s (1,800 k-points) on 16 vCPUs (AMD EPYC).", "r²SCAN+rVV10 single point (8 atoms, 384 k-points): 32 s on 4 vCPUs (AMD EPYC).", "Together these used 21 vCPU-minutes."]}}